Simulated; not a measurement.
{"formula": "CdSn2S3", "space_group": "Imm2", "property": "refractive index and optical absorption", "method": {"name": "r²SCAN+rVV10 by independent particles, moved to HSE06's gap, without excitons, local fields, phonons or spin–orbit coupling", "program": "dft", "known_error": "In our tests on 54 crystals with direct gaps over 1.2 eV, it missed the refractive index measured below the gap by 3% on average, while Abbe numbers were about a quarter too high, and absorption near the edge was often only half the measured."}, "notes": ["Local fields would lower the index and the absorption most for light polarised perpendicular to its layers. In our tests on four layered semiconductors, that index less the one within the layers was 0.2 to 0.6 too high, so a large birefringence may be half the real one, and a small one many times too small or of the wrong sign.", "Coordinates of k are in the reciprocal axes of the conventional cell."], "caution": "Some of these results are doubtful; see the notes after them.", "structure": {"cell": {"a": 3.992, "b": 16.998, "c": 4.432}, "sites": [["Cd", "2a", 0, 0, 0], ["Sn", "4d", 0, 0.3448, 0.0335], ["S", "2b", 0, 0.5, 0.1172], ["S", "4d", 0, 0.145, 0.1414]], "relaxed_in": "r²SCAN+rVV10", "starting_structure": "a calculated one from the Alexandria database"}, "values": {"refractive_index_at_long_wavelengths": 3.14, "electronic_permittivity": 9.83, "refractive_index_at_589_nm": 3.73, "refractive_index_at_589_nm_by_polarisation": {"along a": 3.57, "along b": 3.9, "along c": 3.71}, "birefringence_at_long_wavelengths": 0.058, "birefringence_at_589_nm": 0.332, "abbe_number": null, "onset_of_direct_absorption_at_1_per_μm_eV": 1.41, "onset_above_band_gap_eV": 0.55, "onset_of_direct_absorption_at_10_per_μm_eV": 2.23, "direct_absorption_at_589_nm_per_μm": 7.7, "efficiency_of_an_ideal_solar_cell_0.5_μm_thick_by_direct_absorption_percent": 16.5}, "ground_state": {"method": "r²SCAN+rVV10", "program": "dft", "energy_above_hull_meV_per_atom": 79, "magnetic_order": "none"}, "notes_on_the_results": {"notes": ["Every transition is moved up by 0.27 eV, which makes the least direct gap 1.38 eV, as in HSE06. The band gap in HSE06 is 0.86 eV, and without phonons nothing is absorbed between the two.", "The transition across r²SCAN+rVV10's least direct gap, at the zone-boundary point k = (0, 0.5, 0.5), is allowed: its Kane energy 2|p|²/m is 1.48 eV, as a mean over polarisations (0.00 along a, 0.66 along b and 3.8 along c).", "Some polarisation reaches 1 per μm at 1.38 eV, and at 1.57 eV all of them do, a spread of 0.19 eV. By axis, it is first reached at 1.57 eV along a, 1.51 eV along b and 1.38 eV along c.", "Up to 8 eV, the mean ε₂, smoothed by 0.1 eV, has a peak of 14 at 3.9 eV.", "Light of 589 nm lies above the direct gap, so the index there is the real part of a complex one, which we haven't tested and which can change fast with the wavelength. The mean index rises by 0.4710 from 656 to 486 nm, for an Abbe number of 5.8, which doesn't count, since the crystal absorbs at or near those wavelengths.", "Sunlight (AM1.5G) offers 52.1 mA/cm² above the band gap of 0.86 eV, of which a film 500 nm thick on a mirror, with no reflection at its front, absorbs 31.8 by direct transitions. With only the radiative loss of a perfect absorber with that gap, a film's efficiency would be 16.5%. With so indirect a gap a real film also absorbs with a phonon's help, as silicon does, and could be far more efficient.", "The onsets share the error of HSE06's gap. In our tests on 27 semiconductors to which it gave under 1 eV, HSE06 missed the measured gap by 0.2 eV on average.", "The remaining notes are on the crystal's structure and ground state.", "In r²SCAN+rVV10, a gap as narrow as this crystal's is often half the real one, or less."]}, "run_times": {"this_property": ["HSE06 single point with band energies (6 atoms, 144 k-points, bands at 3 k-points): 22 s on 16 vCPUs (Intel Xeon).", "r²SCAN+rVV10 single point with independent-particle optics (6 atoms, 243 k-points, 61 bands, k·p interpolation between the k-points): 58 s on 4 vCPUs (Intel Xeon).", "r²SCAN+rVV10 single point with independent-particle optics (6 atoms, 243 k-points, 1 k-point for the optics, 10 empty bands): 44 s on 4 vCPUs (Intel Xeon).", "Together these used 13 vCPU-minutes."]}}